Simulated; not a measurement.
{"subject": "A step of wet etching: the Si–N bond of Si(NH₂)(OH)₂–NHSiH₃, attacked in water by H₃PO₄, with 3 further water molecules", "context": "The cluster is a free molecule that stands for one site of silicon nitride, with no lattice to hold it. The etchant is met in hot phosphoric acid. Clusters and etchants are crossed systematically, so this needn't be a workable etch, and one step's rate isn't a film's etch rate.", "cluster_smiles": "N[Si:1](O)(O)[NH:2][SiH3]", "etchant_smiles": "[OH:3]P(O)(O)=O", "numbered_atoms": "1 is the centre, 2 leaves it, and 3 or an atom like it attacks. Protons on N, O, S and halogens are free to move, so the names are of the starting forms.", "total_charge": 0, "method": {"search": "A learned potential (OrbMol-v2), with a correction for the solvent that we fitted to DFT, searched at random for the complexes, intermediates and saddles, with protons passing directly or by way of the other molecules. It kept only paths on which the named etchant breaks the named bond, though a water may bind the centre too, and which leave the cluster's other bonds whole. So an attack by another of the molecules, on another bond or on a capping group may be faster. Most of that search ran on a quicker network that we taught to copy the potential, which then refined the lowest. All structures are closed shells, so no path by way of radicals, or of the solid's own electrons and holes, was searched.", "structures_and_vibrations": "B3LYP-D4 in PySCF, in a C-PCM continuum of water with SMD's radii (but at least 2 Å for metals), then converged the lowest candidates, followed each saddle downhill to both its ends by relaxations in short steps, and gave the vibrations, by differences of its forces. Its basis is def2-SVP on H to F, and def2-TZVP on heavier atoms without the main groups' f functions, with diffuse functions on N, chalcogens and halogens. Every structure, vibration and energy here is from DFT or beyond. ", "energies": "Final energies are single points by PySCF, in the def2-TZVPD basis with density fitting, in SMD's continuum of water at 25 °C, with SMD18's radii for Br and I and at least 2 Å for each metal. Elements past Kr have def2's scalar-relativistic core potentials, and there is no other relativity, no spin–orbit coupling and no counterpoise correction. The second continuum is C-PCM, with 1.2 times the van der Waals radii (1.32 Å for H, and at least 2.4 Å for metals) and no surface tensions. The values in a vacuum are on the same structures. There most ions with two or more negative charges don't bind their last electrons, which only the basis holds in. CCSD(T) is a composite estimate of its basis limit in a vacuum, with ωB97M-V's solvation energy added: Hartree–Fock in quadruple zeta, MP2's correlation extrapolated from triple and quadruple zeta (both by PySCF), and Psi4's DLPNO-CCSD(T) less its local MP2 in triple zeta, with its normal cut-offs, but for a tight one on pairs and looser ones on triples. The bases are jun-cc-pV(n+d)Z for H, B to F and Al to Cl, cc-pwCVnZ for the d block, and aug-cc-pwCVnZ less its highest diffuse shell for the heavier p block, with core potentials from Cu on. The d block's outer cores and the heavier p block's d shells are correlated, and other cores are frozen. On 14 small reactions of ours, the local approximation was 0.014 eV (0.6% of their mean size) from canonical CCSD(T) on average, and at most 0.04 eV (3%), and bound every complex a little too weakly.", "charges_and_bond_orders": "Charges, Wiberg's bond orders (both in intrinsic atomic orbitals) and frontier levels are ωB97M-V's in SMD. Atoms are numbered by their lines in that point's own structure, and angles are in degrees.", "free_energies": "A free energy adds to each method's energy the zero-point and thermal terms of a rigid rotor and harmonic oscillator, with Grimme's free-rotor entropy for soft modes, at 1 mol/L. Each state is the lowest arrangement that was found for it, with no symmetry number or entropy of conformers, so values are for one bond. Changes of conformer and of hydrogen bonds, the moves of protons away from an intermediate's centre or within the reactants' and products' complexes, and a metal's uptake of water are all taken to be fast.", "barriers_and_rates": "The barrier is the largest rise in free energy along the path, from the separate reactants, their complex, or any intermediate that is reached before that rise's top. B3LYP-D4, with estimated thermal terms, judges which minima off the path are so reached. But where such a minimum seemed deep enough to raise the barrier, and its way in lay within about 30 kJ/mol of that top, ωB97M-V at 25 °C settles it for all methods. Every method's barrier is along the path that is lowest by ωB97M-V, which needn't be its own lowest. Rates are Eyring's, with no tunnelling or recrossing. The continuum is that of pure water at 25 °C at every temperature, which is a rough stand-in for a hot or concentrated bath, and its own entropy is counted in the energy. Bringing molecules together costs a gas's entropy here, so a barrier from the separate reactants probably grows too fast with temperature, by roughly 15 kJ/mol in 100 K, and these rates give no reliable activation energy."}, "known_errors": "These calculations missed their check against measurements, in every method. On 31 measured rates of molecules in water, ωB97M-V's barriers are 13 kJ/mol (17%) off on average, which is over a hundredfold in rate. It orders 49 of 53 clearly different pairs of molecules' rates rightly, but its differences are about as far off as the measured ones are large. Against 19 etch rates of Si, Ge and their compounds, each taken as one site's barrier, it's 27 kJ/mol (30%) off, and orders only 16 of 21 clear pairs rightly, so it doesn't predict selectivities. Its 22 activation energies are 30 kJ/mol (51%) too low on average. No molecule tested an oxidation, fluoride's attack on Si, or any bond of Si or Ge but Si–O, and nothing tested HfO₂, ZrO₂, a low-k film or any III–V compound but AlN. For Si–N bonds, ωB97M-V's barriers are 38 kJ/mol (40%) too low on average against six etch rates of silicon nitride, and they wrongly make it faster than silica in dilute HF. In our own tests, three new searches in place of the one, with an earlier and less thorough way of following them up, moved 102 barriers by 4 kJ/mol (6%) on average, 13 of them by over 10, and by at most 26. Converging and vibrating the structures again in a triple-zeta basis on every atom moved 21 smaller cases' barriers by 1.2 kJ/mol (1.4%) on average, and by at most 4. The forces leave out the grid's response. Adding it, on a finer grid, moved 34 structures' free energies by 0.3 kJ/mol on average (0.4% of a typical barrier), and by at most 3.", "separate_reactants": {"about": "The zero of every level is the cluster alone at 1 mol/L, and the etchant together with its waters at 1 mol/L, each in the continuum.", "cluster": {"centre": "Si2", "centre's_charge": 1.86, "centre's_neighbours": [{"atoms": "Si2–N5", "group": "NH(Si), which leaves", "length_ang": 1.712, "bond_order": 0.77, "charge": -1.21, "hydrogen_bonds_accepted": 0}, {"atoms": "Si2–N1", "group": "NH₂", "length_ang": 1.702, "bond_order": 0.82, "charge": -1.06, "hydrogen_bonds_accepted": 0, "angle_from_the_leaving_atom": 106}, {"atoms": "Si2–O3", "group": "OH", "length_ang": 1.654, "bond_order": 0.73, "charge": -0.92, "hydrogen_bonds_accepted": 0, "angle_from_the_leaving_atom": 109}, {"atoms": "Si2–O4", "group": "OH", "length_ang": 1.652, "bond_order": 0.73, "charge": -0.92, "hydrogen_bonds_accepted": 0, "angle_from_the_leaving_atom": 116}], "highest_filled_eV": -9.801, "lowest_empty_eV": 0.714}, "etchant_with_its_waters": {"molecules": "H₃PO₄ + 3 H₂O", "highest_filled_eV": -11.023, "imaginary_modes_counted_as_real_per_cm": ["14i"]}}, "mechanism": "associative: the centre takes a new group, and the bond breaks afterwards", "lowest_path_found": [{"point": "the reactants' complex", "molecules": "Si₂H₉N₂O₂⁺ + H₂PO₄⁻ + 3 H₂O", "free_energy_at_25_C_kJ_per_mol": {"ωB97M-V": -9.8, "PBE0-D3(BJ)": -21.3, "r²SCAN-D4": -23.5, "LC-ωPBE-D3(BJ)": -12.7, "ωB97M-V in C-PCM": -12.7}, "energy_without_thermal_terms_by_ωB97M-V_kJ_per_mol": -87.7, "centre": "Si2", "centre's_charge": 1.88, "centre's_neighbours": [{"atoms": "Si2–N5", "group": "NH(Si), which leaves", "length_ang": 1.689, "bond_order": 0.84, "charge": -1.2, "hydrogen_bonds_accepted": 0}, {"atoms": "Si2–N1", "group": "NH₃", "length_ang": 1.842, "bond_order": 0.53, "charge": -0.81, "hydrogen_bonds_accepted": 0, "angle_from_the_leaving_atom": 110}, {"atoms": "Si2–O3", "group": "OH", "length_ang": 1.614, "bond_order": 0.81, "charge": -0.93, "hydrogen_bonds_accepted": 0, "angle_from_the_leaving_atom": 109}, {"atoms": "Si2–O4", "group": "OH", "length_ang": 1.615, "bond_order": 0.82, "charge": -0.92, "hydrogen_bonds_accepted": 0, "angle_from_the_leaving_atom": 111}]}, {"point": "saddle 1", "what": "Between the two ends of its descents, Si2–O11 forms.", "unstable_mode_per_cm": "44i", "that_mode_mostly_changes": ["Si2–O11"], "free_energy_at_25_C_kJ_per_mol": {"ωB97M-V": 9.4, "PBE0-D3(BJ)": 8.3, "r²SCAN-D4": 0.7, "LC-ωPBE-D3(BJ)": 10.8, "ωB97M-V in C-PCM": 8.3}, "energy_without_thermal_terms_by_ωB97M-V_kJ_per_mol": -78.3, "centre": "Si2", "centre's_charge": 1.85, "centre's_neighbours": [{"atoms": "Si2–N5", "group": "NH(Si), which leaves", "length_ang": 1.696, "bond_order": 0.82, "charge": -1.19, "hydrogen_bonds_accepted": 0}, {"atoms": "Si2–N1", "group": "NH₃", "length_ang": 1.864, "bond_order": 0.52, "charge": -0.78, "hydrogen_bonds_accepted": 0, "angle_from_the_leaving_atom": 101}, {"atoms": "Si2–O3", "group": "OH", "length_ang": 1.621, "bond_order": 0.81, "charge": -0.92, "hydrogen_bonds_accepted": 0, "angle_from_the_leaving_atom": 119}, {"atoms": "Si2–O4", "group": "OH", "length_ang": 1.631, "bond_order": 0.78, "charge": -0.91, "hydrogen_bonds_accepted": 1, "angle_from_the_leaving_atom": 120}, {"atoms": "Si2–O11", "group": "O(P)", "length_ang": 2.644, "bond_order": 0.1, "charge": -1.02, "hydrogen_bonds_accepted": 1, "angle_from_the_leaving_atom": 78}]}, {"point": "intermediate 1", "what": "an adduct", "molecules": "Si₂H₁₁PN₂O₆ + 3 H₂O", "free_energy_at_25_C_kJ_per_mol": {"ωB97M-V": -37.2, "PBE0-D3(BJ)": -36.9, "r²SCAN-D4": -41.3, "LC-ωPBE-D3(BJ)": -39.1, "ωB97M-V in C-PCM": -37.0}, "energy_without_thermal_terms_by_ωB97M-V_kJ_per_mol": -116.9, "centre": "Si2", "centre's_charge": 1.81, "centre's_neighbours": [{"atoms": "Si2–N5", "group": "NH(Si), which leaves", "length_ang": 1.728, "bond_order": 0.76, "charge": -1.19, "hydrogen_bonds_accepted": 0}, {"atoms": "Si2–N1", "group": "NH₃", "length_ang": 1.979, "bond_order": 0.42, "charge": -0.77, "hydrogen_bonds_accepted": 0, "angle_from_the_leaving_atom": 90}, {"atoms": "Si2–O3", "group": "OH", "length_ang": 1.665, "bond_order": 0.72, "charge": -0.93, "hydrogen_bonds_accepted": 0, "angle_from_the_leaving_atom": 121}, {"atoms": "Si2–O4", "group": "OH", "length_ang": 1.669, "bond_order": 0.72, "charge": -0.93, "hydrogen_bonds_accepted": 0, "angle_from_the_leaving_atom": 122}, {"atoms": "Si2–O11", "group": "O(P)", "length_ang": 1.823, "bond_order": 0.47, "charge": -0.97, "hydrogen_bonds_accepted": 0, "angle_from_the_leaving_atom": 89}]}, {"point": "saddle 2", "what": "Between the two ends of its descents, H30 moves from O14 to N5.", "unstable_mode_per_cm": "976i", "that_mode_mostly_changes": ["N5–H30", "O14–H30"], "free_energy_at_25_C_kJ_per_mol": {"ωB97M-V": -3.0, "PBE0-D3(BJ)": -15.8, "r²SCAN-D4": -21.5, "LC-ωPBE-D3(BJ)": -14.1, "ωB97M-V in C-PCM": 2.6}, "energy_without_thermal_terms_by_ωB97M-V_kJ_per_mol": -86.3, "centre": "Si2", "centre's_charge": 1.82, "centre's_neighbours": [{"atoms": "Si2–N5", "group": "NH(Si), which leaves", "length_ang": 1.805, "bond_order": 0.61, "charge": -1.07, "hydrogen_bonds_accepted": 1}, {"atoms": "Si2–N1", "group": "NH₃", "length_ang": 1.975, "bond_order": 0.42, "charge": -0.77, "hydrogen_bonds_accepted": 0, "angle_from_the_leaving_atom": 90}, {"atoms": "Si2–O3", "group": "OH", "length_ang": 1.651, "bond_order": 0.77, "charge": -0.92, "hydrogen_bonds_accepted": 0, "angle_from_the_leaving_atom": 119}, {"atoms": "Si2–O4", "group": "OH", "length_ang": 1.665, "bond_order": 0.73, "charge": -0.91, "hydrogen_bonds_accepted": 0, "angle_from_the_leaving_atom": 118}, {"atoms": "Si2–O10", "group": "O(P)", "length_ang": 1.767, "bond_order": 0.53, "charge": -0.99, "hydrogen_bonds_accepted": 0, "angle_from_the_leaving_atom": 88}], "other_changing_bonds": [{"atoms": "N5–H30", "length_ang": 1.323, "bond_order": 0.4}, {"atoms": "O14–H30", "length_ang": 1.203, "bond_order": 0.44}]}, {"point": "intermediate 2", "what": "an adduct", "molecules": "Si₂H₁₁PN₂O₆ + 3 H₂O", "free_energy_at_25_C_kJ_per_mol": {"ωB97M-V": -33.9, "PBE0-D3(BJ)": -38.2, "r²SCAN-D4": -42.9, "LC-ωPBE-D3(BJ)": -39.9, "ωB97M-V in C-PCM": -27.2}, "energy_without_thermal_terms_by_ωB97M-V_kJ_per_mol": -127.7, "centre": "Si2", "centre's_charge": 1.84, "centre's_neighbours": [{"atoms": "Si2–N5", "group": "NH₂(Si), which leaves", "length_ang": 1.954, "bond_order": 0.46, "charge": -0.93, "hydrogen_bonds_accepted": 0}, {"atoms": "Si2–N1", "group": "NH₃", "length_ang": 1.95, "bond_order": 0.46, "charge": -0.76, "hydrogen_bonds_accepted": 0, "angle_from_the_leaving_atom": 179}, {"atoms": "Si2–O3", "group": "OH", "length_ang": 1.654, "bond_order": 0.74, "charge": -0.89, "hydrogen_bonds_accepted": 0, "angle_from_the_leaving_atom": 87}, {"atoms": "Si2–O4", "group": "OH", "length_ang": 1.647, "bond_order": 0.75, "charge": -0.91, "hydrogen_bonds_accepted": 1, "angle_from_the_leaving_atom": 94}, {"atoms": "Si2–O9", "group": "O(P)", "length_ang": 1.666, "bond_order": 0.65, "charge": -1.0, "hydrogen_bonds_accepted": 0, "angle_from_the_leaving_atom": 91}]}, {"point": "saddle 3", "what": "Between the two ends of its descents, Si2–N5 breaks.", "unstable_mode_per_cm": "94i", "that_mode_mostly_changes": ["Si2–N5"], "free_energy_at_25_C_kJ_per_mol": {"ωB97M-V": -13.6, "PBE0-D3(BJ)": -15.1, "r²SCAN-D4": -21.7, "LC-ωPBE-D3(BJ)": -13.6, "ωB97M-V in C-PCM": -12.0}, "energy_without_thermal_terms_by_ωB97M-V_kJ_per_mol": -93.2, "centre": "Si2", "centre's_charge": 1.9, "centre's_neighbours": [{"atoms": "Si2–N5", "group": "NH₂(Si), which leaves", "length_ang": 2.649, "bond_order": 0.14, "charge": -1.0, "hydrogen_bonds_accepted": 0}, {"atoms": "Si2–N1", "group": "NH₃", "length_ang": 1.854, "bond_order": 0.53, "charge": -0.78, "hydrogen_bonds_accepted": 0, "angle_from_the_leaving_atom": 177}, {"atoms": "Si2–O3", "group": "OH", "length_ang": 1.613, "bond_order": 0.82, "charge": -0.93, "hydrogen_bonds_accepted": 0, "angle_from_the_leaving_atom": 82}, {"atoms": "Si2–O4", "group": "OH", "length_ang": 1.624, "bond_order": 0.8, "charge": -0.89, "hydrogen_bonds_accepted": 0, "angle_from_the_leaving_atom": 82}, {"atoms": "Si2–O9", "group": "O(P)", "length_ang": 1.626, "bond_order": 0.71, "charge": -0.98, "hydrogen_bonds_accepted": 0, "angle_from_the_leaving_atom": 81}]}, {"point": "the products' complex", "molecules": "SiH₆PNO₆ + SiH₅N + 3 H₂O", "free_energy_at_25_C_kJ_per_mol": {"ωB97M-V": -23.3, "PBE0-D3(BJ)": -35.0, "r²SCAN-D4": -39.7, "LC-ωPBE-D3(BJ)": -28.1, "ωB97M-V in C-PCM": -17.8}, "energy_without_thermal_terms_by_ωB97M-V_kJ_per_mol": -101.5, "centre": "Si2", "centre's_charge": 1.93, "centre's_neighbours": [{"atoms": "Si2–N5", "group": "NH₂(Si), which leaves", "length_ang": 3.7, "bond_order": 0, "charge": -0.99, "hydrogen_bonds_accepted": 1}, {"atoms": "Si2–N1", "group": "NH₃", "length_ang": 1.819, "bond_order": 0.56, "charge": -0.8, "hydrogen_bonds_accepted": 0}, {"atoms": "Si2–O3", "group": "OH", "length_ang": 1.602, "bond_order": 0.85, "charge": -0.93, "hydrogen_bonds_accepted": 0}, {"atoms": "Si2–O4", "group": "OH", "length_ang": 1.606, "bond_order": 0.83, "charge": -0.93, "hydrogen_bonds_accepted": 0}, {"atoms": "Si2–O9", "group": "O(P)", "length_ang": 1.625, "bond_order": 0.73, "charge": -0.99, "hydrogen_bonds_accepted": 0}]}], "net_reaction": {"about": "That bond's reaction with the neutral reagent, between separate molecules in the continuum with no explicit water, each at 1 mol/L but for water, which is pure. The form of N[Si](O)(O)OP(=O)(O)O that is used has NH₃(Si) and O(P) in place of the named form's NH₂(Si) and OH(P), since none was found that is clearly lower by ωB97M-V. Against eight measured equilibria, ωB97M-V's net reactions are 28 kJ/mol (109%) too favourable for the four in which HF replaces a borate's OH, and 6 (47%) off on average for the rest.", "smiles": "N[Si](O)(O)N[SiH3] + O=P(O)(O)O >> N[SiH3] + N[Si](O)(O)OP(=O)(O)O", "free_energy_at_25_C_kJ_per_mol": {"ωB97M-V": -43.5, "PBE0-D3(BJ)": -45.2, "r²SCAN-D4": -50.0, "LC-ωPBE-D3(BJ)": -45.0, "CCSD(T)": -43.3, "ωB97M-V in C-PCM": -39.1}, "energy_without_thermal_terms_by_ωB97M-V_kJ_per_mol": -55.3}, "other_saddles_or_held_points": {"about": "These are the structures' own B3LYP-D4 energies, with no thermal terms, above the reactants' complex. None is on the paths above.", "list": [{"between": ["intermediate 2", "an adduct"], "is_a_saddle": true, "energy_kJ_per_mol": 25.1, "changing_bonds_ang": ["O–H 1.41", "O–H 1.21", "O–H 1.07", "O–H 1.21"]}, {"between": ["the products' complex", "an adduct"], "is_a_saddle": true, "energy_kJ_per_mol": 28.7, "changing_bonds_ang": ["Si–N 2.54"]}]}, "starts_in_the_search": 10810, "series": ["Si–NHSiH₃, with NH₂ or OH on the centre, in which what changes is the number of OH groups on the centre", "Si(NH₂)(OH)₂–NHSiH₃ with each etchant"], "structures_ang": {"the separate cluster": ["N 1.125 -1.254 0.279", "Si 0.935 0.319 -0.343", "O 1.594 0.679 -1.817", "O 1.819 1.352 0.594", "N -0.753 0.600 -0.397", "Si -1.995 -0.100 0.591", "H 2.022 -1.561 0.650", "H 0.606 -2.039 -0.111", "H 1.221 0.232 -2.591", "H 1.634 1.355 1.545", "H -1.071 1.319 -1.048", "H -1.664 -0.005 2.036", "H -2.218 -1.538 0.284", "H -3.253 0.641 0.328"], "the reactants' complex": ["N 1.463 0.112 1.496", "Si -0.340 0.472 1.615", "O -1.031 -0.895 1.102", "O -0.531 1.812 0.734", "N -0.783 0.736 3.222", "Si -1.374 -0.388 4.416", "O 1.764 -2.904 -1.923", "P 0.990 -1.504 -1.877", "O -0.354 -1.794 -1.254", "O 0.832 -1.147 -3.415", "O 1.832 -0.458 -1.183", "O -0.538 1.078 -3.652", "O -2.450 -0.210 -2.134", "O 0.928 2.068 -1.483", "H 1.715 -0.145 0.504", "H 2.053 0.909 1.767", "H -0.768 -1.282 0.212", "H -0.004 1.970 -0.102", "H -0.712 1.705 3.542", "H -2.844 -0.581 4.336", "H -0.718 -1.702 4.213", "H -1.040 0.151 5.756", "H 2.698 -2.839 -2.187", "H 1.400 1.196 -1.434", "H 1.743 -0.677 2.091", "H 0.329 -0.280 -3.577", "H -0.057 1.615 -2.984", "H -1.328 0.743 -3.161", "H -1.748 -0.811 -1.790", "H 1.613 2.753 -1.488", "H -2.742 0.296 -1.361"], "saddle 1": ["N -0.932 0.690 3.342", "Si -0.259 0.124 1.697", "O -1.380 -1.007 1.392", "O -0.466 1.520 0.880", "N 1.304 -0.368 2.135", "Si 2.453 -1.470 1.426", "O 0.399 -2.920 -1.831", "P -0.129 -1.426 -1.603", "O -1.580 -1.544 -1.203", "O 0.025 -0.801 -3.057", "O 0.736 -0.689 -0.612", "O -0.723 1.745 -3.052", "O -2.537 1.146 -1.125", "O 1.307 1.904 -1.089", "H -1.001 -0.074 4.027", "H -0.363 1.427 3.780", "H -1.548 -1.270 0.444", "H 0.197 1.772 0.175", "H 1.634 0.024 3.019", "H 3.291 -0.893 0.349", "H 3.376 -1.803 2.547", "H 1.829 -2.730 0.971", "H 1.357 -2.987 -1.982", "H 0.720 2.081 -1.852", "H -1.879 1.078 3.242", "H -0.237 0.167 -3.121", "H -1.488 1.652 -2.423", "H -1.073 2.152 -3.859", "H -2.380 0.180 -1.200", "H 1.317 0.918 -1.046", "H -1.971 1.404 -0.369"], "intermediate 1": ["N -0.980 1.621 2.888", "Si -0.304 0.672 1.289", "O -1.874 0.174 1.045", "O 0.105 2.180 0.700", "N 0.771 -0.244 2.285", "Si 1.955 -1.401 1.792", "O 2.079 -0.487 -1.996", "P 0.647 0.044 -1.647", "O -0.313 -0.885 -2.491", "O 0.541 1.497 -1.994", "O 0.341 -0.227 -0.160", "O -2.125 2.273 -2.192", "O -2.711 -0.307 -1.626", "O 2.474 -3.049 -1.712", "H -1.406 0.992 3.576", "H -0.252 2.150 3.377", "H -2.109 -0.168 0.160", "H 0.366 2.189 -0.243", "H 0.735 -0.095 3.292", "H 2.621 -1.870 3.037", "H 1.390 -2.599 1.116", "H 3.007 -0.841 0.907", "H 2.238 -1.479 -1.868", "H 2.067 -3.347 -0.881", "H -1.703 2.296 2.623", "H -1.157 2.093 -2.137", "H -2.310 2.865 -1.447", "H -2.690 0.658 -1.861", "H -3.538 -0.669 -1.979", "H 3.416 -3.265 -1.618", "H -1.282 -0.774 -2.235"], "saddle 2": ["N 0.130 -1.524 2.859", "Si -0.373 -0.194 1.489", "O 1.079 0.522 1.810", "O -1.721 0.071 2.428", "N -0.440 -1.505 0.250", "Si -1.944 -1.642 -0.714", "O -0.625 2.132 -1.972", "P -0.356 2.216 -0.500", "O -1.291 3.425 0.025", "O -0.898 0.944 0.243", "O 1.072 2.471 -0.058", "O 3.069 0.837 -0.866", "O 0.384 0.168 -3.469", "O 1.409 -1.132 -1.430", "H 1.010 -2.007 2.648", "H 0.267 -1.064 3.764", "H 1.257 1.313 1.247", "H -2.324 0.739 2.072", "H -0.200 -2.431 0.618", "H -1.801 -0.888 -1.972", "H -2.108 -3.084 -1.008", "H -3.106 -1.153 0.056", "H -0.024 0.912 -2.943", "H -1.175 3.624 0.969", "H -0.582 -2.247 3.006", "H 2.386 1.505 -0.596", "H 3.639 0.729 -0.089", "H 1.004 -0.712 -2.254", "H -0.363 -0.294 -3.879", "H 0.539 -1.280 -0.611", "H 2.086 -0.452 -1.123"], "intermediate 2": ["N 0.117 0.635 2.886", "Si -0.133 -0.467 1.298", "O -0.570 -1.788 2.193", "O 1.425 -0.122 0.894", "N -0.431 -1.560 -0.294", "Si -1.898 -2.617 -0.313", "O -3.204 1.768 -0.371", "P -1.743 1.480 -0.436", "O -1.347 0.575 0.831", "O -0.959 2.848 -0.183", "O -1.206 0.789 -1.670", "O 1.250 1.117 -2.644", "O 2.607 -0.872 -1.381", "O 1.677 2.490 -0.268", "H 0.388 1.589 2.624", "H -0.734 0.724 3.452", "H -0.617 -1.735 3.158", "H 1.733 1.681 0.281", "H 0.400 -2.129 -0.495", "H -2.995 -1.890 0.351", "H -2.228 -2.866 -1.734", "H -1.559 -3.879 0.368", "H -0.508 -0.877 -1.073", "H 0.855 0.285 3.507", "H 0.043 2.764 -0.211", "H 2.150 -0.225 -1.973", "H 1.240 1.370 -3.578", "H 2.396 -1.747 -1.742", "H 1.843 -0.500 0.072", "H 0.298 1.023 -2.360", "H 1.706 2.137 -1.186"], "saddle 3": ["N 1.006 -1.481 -1.890", "Si 0.556 -1.312 -0.099", "O -0.451 -2.564 0.038", "O 2.087 -1.404 0.434", "N 0.052 -1.079 2.491", "Si 0.175 0.565 3.082", "O -2.614 0.592 0.028", "P -1.361 1.017 -0.673", "O -0.110 0.172 -0.089", "O -0.999 2.485 -0.189", "O -1.316 0.909 -2.172", "O 1.219 1.185 -2.999", "O -2.716 -1.824 1.197", "O 1.289 3.296 -1.243", "H 0.200 -1.776 -2.455", "H 1.332 -0.586 -2.310", "H -1.328 -2.408 0.497", "H 2.269 -1.374 1.383", "H 0.636 -1.762 2.981", "H -1.029 1.300 2.644", "H 0.267 0.633 4.566", "H 1.398 1.190 2.524", "H -0.903 -1.444 2.502", "H 1.742 -2.181 -2.046", "H -0.135 2.837 -0.569", "H 0.236 1.135 -2.851", "H 1.345 1.327 -3.949", "H -2.773 -0.924 0.774", "H -3.513 -2.299 0.915", "H 1.424 2.579 -1.910", "H 2.016 3.198 -0.609"], "the products' complex": ["N 0.944 0.106 2.476", "Si 0.577 -0.645 0.861", "O 0.478 -2.209 1.192", "O 1.789 -0.176 -0.084", "N -0.365 -3.835 -0.761", "Si -1.426 -2.964 -1.859", "O -3.003 0.696 -0.685", "P -1.694 1.203 -0.195", "O -0.867 -0.053 0.410", "O -1.955 2.105 1.093", "O -0.791 1.924 -1.166", "O 1.328 3.381 -0.288", "O 0.395 2.836 2.154", "O 1.148 0.630 -2.487", "H 0.330 -0.251 3.221", "H 1.909 -0.075 2.784", "H 0.163 -2.861 0.465", "H 0.500 3.531 2.821", "H -0.806 -4.630 -0.290", "H -0.687 -1.767 -2.322", "H -1.838 -3.765 -3.041", "H -2.627 -2.575 -1.088", "H 0.499 -4.180 -1.189", "H 0.819 1.151 2.456", "H -1.128 2.456 1.531", "H 1.613 0.102 -1.038", "H 0.572 2.857 -0.661", "H 0.793 -0.112 -3.001", "H 0.861 3.144 1.328", "H 2.118 2.859 -0.493", "H 0.351 1.114 -2.145"]}, "run_times": ["search by a learned potential (OrbMol-v2) plus a model of solvation (31 atoms): 668 s on 32 vCPUs (AMD EPYC).", "convergence of saddles, with the descents to their ends, by B3LYP-D4 in C-PCM water, in PySCF, 5 runs (31 atoms): 603 to 1,294 s each on 16 vCPUs (AMD EPYC).", "relaxation of the lowest candidates by B3LYP-D4 in C-PCM water, in PySCF, 4 runs (31 atoms): 472 to 767 s each on 16 vCPUs (AMD EPYC, Intel Xeon).", "vibrations by B3LYP-D4 in C-PCM water, in PySCF, 7 runs (31 atoms): 850 to 1,477 s each on 32 vCPUs (AMD EPYC, Intel Xeon).", "search by a learned potential (OrbMol-v2) plus a model of solvation, 3 runs (14 to 17 atoms): 58 to 428 s each on 16 vCPUs (AMD EPYC, Intel Xeon).", "relaxation of the lowest candidates by B3LYP-D4 in C-PCM water, in PySCF, 4 runs (7 to 17 atoms): 19 to 276 s each on 4 vCPUs (AMD EPYC).", "vibrations by B3LYP-D4 in C-PCM water, in PySCF, 3 runs (14 to 17 atoms): 113 to 212 s each on 16 vCPUs (AMD EPYC).", "search by a learned potential (OrbMol-v2) plus a model of solvation, 2 runs (7 to 8 atoms): 22 to 161 s each on 4 vCPUs (AMD EPYC).", "vibrations by B3LYP-D4 in C-PCM water, in PySCF, 2 runs (7 to 8 atoms): 32 to 79 s each on 4 vCPUs (AMD EPYC).", "relaxation of the lowest candidates by B3LYP-D4 in C-PCM water, in PySCF (15 atoms): 156 s on 8 vCPUs (AMD EPYC).", "def2-TZVPD single points in PySCF, in four functionals in SMD water, and in ωB97M-V also in C-PCM and a vacuum, 7 runs (31 atoms): 695 to 784 s each on 8 vCPUs (AMD EPYC).", "def2-TZVPD single points in PySCF, in four functionals in SMD water, and in ωB97M-V also in C-PCM and a vacuum, 5 runs (7 to 17 atoms): 45 to 317 s each on 4 vCPUs (AMD EPYC)."]}